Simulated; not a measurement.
{"formula": "Ba2Fe2As2N", "space_group": "C2/m", "property": "effective masses", "method": {"name": "r²SCAN without spin–orbit coupling or phonons, as the bare bands' conductivity masses, averaged over each edge's carriers at 300 K", "program": "The DFT code and BoltzTraP2 26.3.1", "known_error": "We have no test on magnets or on bands as narrow as its holes', whose masses depend strongly on the functional, and whose real carriers often hop as small polarons."}, "notes": ["A carrier's mass is the harmonic mean over directions.", "The distance to the next band is the least at one k-point, among the states within 0.1 eV of the edge.", "The moments are held in their order, which a real crystal may have lost at 300 K. Another order, even of nearly the same energy, can halve or double a heavy mass.", "The magnetic cell is 4 times as large as the crystal's primitive cell. That folds the bands, so the next band can be the same one, brought from another wavevector.", "The remaining notes are on the crystal's structure and ground state.", "r²SCAN's large moments can open a gap in a chalcogenide or pnictide of Fe, Co or Ni that is really a metal, as FeSe is, though a real gap may also be over twice as wide.", "r²SCAN can choose the wrong magnetic order, or give one to a crystal that really has none."], "caution": "Some of these results are doubtful; see the notes after them.", "structure": {"cell": {"a": 11.738, "b": 4.122, "c": 7.592, "beta": 122.42}, "sites": [["Ba", "4i", 0.4497, 0, 0.6986], ["Fe", "4i", 0.1751, 0, 0.0641], ["As", "4i", 0.1973, 0, 0.7549], ["N", "2a", 0, 0, 0]], "relaxed_in": "r²SCAN", "starting_structure": "a calculated one from the Alexandria database"}, "values": {"electron_mass_mₑ": 1.4, "electron_masses_by_direction_mₑ": {"at 7° from the normal to the ab plane": 0.89, "along b": 1.8, "at 7° from a": 1.9}, "electron_density_of_states_mass_mₑ": 1.5, "effective_density_of_conduction_states_at_300_K_per_cm3": 4.8e+19, "distance_to_the_next_conduction_band_of_its_spin_eV": 0.22, "hole_mass_mₑ": 3.3, "hole_masses_by_direction_mₑ": {"at 3° from the normal to the bc plane": 2.4, "along b": 3.7, "at 3° from c": 4.9}, "hole_density_of_states_mass_mₑ": 7.3, "effective_density_of_valence_states_at_300_K_per_cm3": 5e+20, "distance_to_the_next_valence_band_of_its_spin_eV": 0.0}, "ground_state": {"method": "r²SCAN", "program": "dft", "energy_above_hull_meV_per_atom": 0, "magnetic_order": "antiferromagnetic"}, "notes_on_the_results": {"notes": ["The gap of these bands, 0.60 eV, is well under HSE06's, 1.26, but HSE06 can overstate the gaps of such compounds, so either may be the nearer.", "The remaining notes are on the crystal's structure and ground state.", "In its magnetic order, a distortion shifts atoms by up to 0.03 Å, which is averaged out in the structure that is given."]}, "run_times": {"this_property": ["r²SCAN single point with band energies, 6 runs (28 atoms, 72 k-points, spin-polarised): from 39 s (bands at 32 k-points) to 2.7 min (bands at 320 k-points) on 16 vCPUs (AMD EPYC), summing to 12 min.", "BoltzTraP2, band interpolation and Boltzmann transport (28 atoms, 20 bands, 586 irreducible k-points): 17 s on 4 vCPUs (AMD EPYC).", "Together these used 3.2 vCPU-hours."]}}